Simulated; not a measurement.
{"formula": "AgBC4N4", "space_group": "P-43m", "property": "infrared spectrum", "method": {"name": "r²SCAN, from the harmonic vibrations at Γ and the Born charges", "program": "dft", "known_error": "In our tests of r²SCAN on 200 measured infrared and Raman lines of 41 crystals, half of the frequencies were within 1.6% and nine in ten within 7%, soft ones worst, but no intensity was compared with a measurement."}, "notes": ["By symmetry, the optical modes are 2A1 + 2E, seen in Raman spectra alone; 5T2, seen in both Raman and infrared spectra; and 2T1, seen in neither.", "Only a few kinds of bond are examined in naming a mode's motion, so it may also stretch others.", "The lines are at their harmonic, transverse frequencies. Stability away from Γ wasn't calculated. Intensities are areas, averaged over directions and for a mole of the formula as it's written. A relative one has the largest as 100, and is null where symmetry forbids the line. Only the main shares of the kinetic energy are given.", "The remaining notes are on the crystal's structure and ground state.", "The gap in r²SCAN is typically 20 to 30% too narrow, by our tests."], "values": {"infrared_active_lines": 5, "strongest_line_cm-1": 957, "its_intensity_km_per_mol": 446, "total_intensity_km_per_mol": 566, "highest_polar_longitudinal_frequency_cm-1": 2314, "lines": [{"frequency_cm-1": 40, "symmetry": "T1", "relative_intensity": null, "raman_active": false, "kinetic_energy": "N 76%, C 24%", "motion": "turns BC₄N₄ groups"}, {"frequency_cm-1": 87, "symmetry": "T2", "relative_intensity": 12, "raman_active": true, "kinetic_energy": "Ag 45%, N 43%"}, {"frequency_cm-1": 139, "symmetry": "E", "relative_intensity": null, "raman_active": true, "kinetic_energy": "N 93%", "motion": "bends BC₄N₄ groups"}, {"frequency_cm-1": 222, "symmetry": "T2", "relative_intensity": 4, "raman_active": true, "kinetic_energy": "N 55%, C 26%", "motion": "bends BC₄N₄ groups"}, {"frequency_cm-1": 329, "symmetry": "T1", "relative_intensity": null, "raman_active": false, "kinetic_energy": "C 76%, N 24%", "motion": "bends BC₄N₄ groups"}, {"frequency_cm-1": 508, "symmetry": "T2", "relative_intensity": 3, "raman_active": true, "kinetic_energy": "C 76%, N 24%", "motion": "bends BC₄N₄ groups"}, {"frequency_cm-1": 532, "symmetry": "E", "relative_intensity": null, "raman_active": true, "kinetic_energy": "C 93%", "motion": "bends BC₄N₄ groups"}, {"frequency_cm-1": 544, "symmetry": "A1", "relative_intensity": null, "raman_active": true, "kinetic_energy": "N 59%, C 41%", "motion": "stretches B–C symmetrically"}, {"frequency_cm-1": 957, "symmetry": "T2", "relative_intensity": 100, "raman_active": true, "kinetic_energy": "B 80%", "motion": "stretches B–C antisymmetrically"}, {"frequency_cm-1": 2313, "symmetry": "T2", "relative_intensity": 9, "raman_active": true, "kinetic_energy": "C 58%, N 42%", "motion": "stretches C–N"}, {"frequency_cm-1": 2321, "symmetry": "A1", "relative_intensity": null, "raman_active": true, "kinetic_energy": "C 59%, N 41%", "motion": "stretches C–N"}]}, "structure": {"cell": {"a": 5.744}, "sites": [["Ag", "1a", 0, 0, 0], ["B", "1b", 0.5, 0.5, 0.5], ["C", "4e", 0.3408, 0.3408, 0.3408], ["N", "4e", 0.2251, 0.2251, 0.2251]], "relaxed_in": "r²SCAN", "starting_structure": "a calculated one from the Materials Project"}, "ground_state": {"method": "r²SCAN", "program": "dft", "energy_above_hull_meV_per_atom": 585, "magnetic_order": "none"}, "notes_on_the_results": {"notes": ["The Born charges, as means over directions and each element's atoms, are 0.78 for Ag, 1.22 for B, −0.24 for C and −0.26 for N. A flat surface's strongest phonon polariton, at which the permittivity is −1, lies at 963 cm⁻¹."]}, "run_times": {"this_property": ["r²SCAN DFPT Γ-point phonons, permittivity and Born charges with their ground state (10 atoms, 54 k-points, further k-points of its own for the field's response): 56 s on 4 vCPUs (Intel Xeon Platinum 8488C)."]}}